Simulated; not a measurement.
{"formula": "LaZnF5", "space_group": "C2/c", "property": "refractive index and optical absorption", "method": {"name": "r²SCAN by independent particles, moved to HSE06's gap, without excitons, local fields, phonons or spin–orbit coupling", "program": "dft", "known_error": "In our tests on 54 crystals with direct gaps over 1.2 eV, it missed the refractive index measured below the gap by 3% on average, while Abbe numbers were about a quarter too high, and absorption near the edge was often only half the measured."}, "notes": ["r²SCAN misplaces the f levels of La, so the transitions from or to them are unreliable.", "The onsets rest on HSE06's gap, which is too narrow in such halides, and leave out excitons, which lower a real edge and so take back part of that error. In our tests on five, that gap lay from 1.5 eV under the measured edge of absorption to 0.3 above it.", "The remaining notes are on the crystal's structure and ground state.", "The gap of a halide in r²SCAN is typically 25 to 35% too narrow, by our tests."], "structure": {"cell": {"a": 9.331, "b": 6.761, "c": 7.967, "beta": 115.22}, "sites": [["La", "4e", 0, 0.443, 0.25], ["Zn", "4a", 0, 0, 0], ["F", "4e", 0, 0.0861, 0.25], ["F", "8f", 0.0106, 0.304, 0.9692], ["F", "8f", 0.2307, 0.0219, 0.6181]], "relaxed_in": "r²SCAN", "starting_structure": "a calculated one from the Alexandria database"}, "values": {"refractive_index_at_long_wavelengths": 1.47, "electronic_permittivity": 2.17, "refractive_index_at_589_nm": 1.48, "refractive_index_at_589_nm_by_polarisation": {"along b": 1.47, "along c": 1.48, "perpendicular to the bc plane": 1.49}, "birefringence_at_long_wavelengths": 0.017, "birefringence_at_589_nm": 0.018, "abbe_number": 85, "onset_of_direct_absorption_at_1_per_μm_eV": 8.07, "onset_above_band_gap_eV": 0.51, "onset_of_direct_absorption_at_10_per_μm_eV": 9.18, "direct_absorption_at_589_nm_per_μm": 0, "efficiency_of_an_ideal_solar_cell_0.5_μm_thick_by_direct_absorption_percent": 0.0}, "ground_state": {"method": "r²SCAN", "program": "dft", "energy_above_hull_meV_per_atom": 103, "magnetic_order": "none"}, "notes_on_the_results": {"notes": ["Every transition is moved up by 1.69 eV, which makes the least direct gap 7.57 eV, as in HSE06. That is also its band gap, to within 0.02 eV.", "The transition across r²SCAN's least direct gap, at Γ, is forbidden or nearly so: its Kane energy 2|p|²/m is under 0.01 eV. The first transition at that point whose mean Kane energy is 1 eV or more lies 1.59 eV higher.", "Direct absorption that is under 1 per μm, but can still matter in a thick piece, begins at the least direct gap of 7.57 eV.", "Some polarisation reaches 1 per μm at 7.97 eV, and at 8.14 eV all of them do, a spread of 0.17 eV. The first polarisation lies along b and the last nearly perpendicular to the bc plane, 90° apart.", "Up to 15 eV, the mean ε₂, smoothed, has peaks of 3.0 at 11.1 eV and 2.2 at 13.1 eV."]}, "run_times": {"this_property": ["HSE06 single point with band energies (14 atoms, 30 k-points, bands at 9 k-points): 23 s on 16 vCPUs (AMD EPYC).", "r²SCAN single point with independent-particle optics, 2 runs (14 atoms, 75 k-points): 22 s (1 k-point for the optics, 56 empty bands) and 4.6 min (75 empty bands) on 4 vCPUs (AMD EPYC).", "Together these used 26 vCPU-minutes."]}}